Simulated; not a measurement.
{"formula": "Cr3Cl5F", "space_group": "Cmmm", "property": "orbital make-up of the electronic states", "method": {"name": "r²SCAN+U+rVV10 (U = 1 eV on Cr), with Löwdin's projections of the states", "program": "our DFT code", "known_error": "In our tests on eleven compounds of Cr to Ni, VASP's U, which acts on other orbitals than our DFT code's, gave the d states 1 to 9 points more of the valence edge, in one made the lowest empty state another band's, and moved the d states' centre up by up to 0.4 eV and the anion's p down by up to 0.6 in the five where those were compared, while another choice of orbitals often changes a share by 10 to 60% of itself."}, "notes": ["Our DFT code projects the states on free atoms' orbitals, made orthogonal by Löwdin's method, and our own script averages over energy, so counts and shares are approximate.", "A shell's centre is the mean energy of the middle 80% of its filled states, over all its element's atoms, and its marks are the means around their 10% and 90% points. Its count includes its share of the bonds, so a formally empty shell has one too.", "What a shell has below the lowest energy that is counted, as in the 2s bands of N, O and F, is left out, so its count can be short.", "Energies are from the valence-band top, and states are counted down to −12 eV. A shell may have gaps between its marks, so its centre is a mean and needn't be a level. Weight in a distant band can pull a mark far out, and the centre too.", "The U lowers the filled states of the shell that it acts on and raises the empty ones, so these figures depend on its size.", "The shares of the highest filled and the lowest empty state are means over any states that are degenerate with them. Those within 0.3 eV can differ, since a flatter band nearby can outweigh that state.", "The rest of the states lies in shells that aren't named, such as most elements' outer s, or in no orbital, as between the atoms. Most metals' empty p shells aren't projected on, so their neighbours' counts and shares take in part of that weight.", "The remaining notes are on the crystal's structure and ground state.", "In our tests on five chlorides and bromides, the gap in r²SCAN with a U was up to 1.5 eV too narrow. We have tested no fluoride, whose gap may be several eV too narrow.", "r²SCAN+U+rVV10 can choose the wrong magnetic order, or give one to a crystal that really has none."], "caution": "The crystal's structure or ground state is in some doubt; see the notes after the results.", "structure": {"cell": {"a": 9.08, "b": 25.049, "c": 3.394}, "sites": [["Cr", "2a", 0, 0, 0], ["Cr", "2c", 0.5, 0, 0.5], ["Cr", "4i", 0, 0.3533, 0], ["Cr", "4j", 0, 0.1745, 0.5], ["Cl", "4g", 0.3167, 0, 0], ["Cl", "4j", 0, 0.0653, 0.5], ["Cl", "4j", 0, 0.2865, 0.5], ["Cl", "8p", 0.1836, 0.1725, 0], ["F", "4j", 0, 0.4006, 0.5]], "relaxed_in": "r²SCAN+U+rVV10 (U = 1 eV on Cr)", "starting_structure": "a guess, made by putting other elements into another crystal's structure, and relaxing or resizing it with learned potentials"}, "values": {"filled_shells": {"Cr 3d": {"electrons_per_atom": 4.5, "centre_eV": -1.75, "lower_mark_eV": -4.8, "upper_mark_eV": -0.3}, "Cl 3p": {"electrons_per_atom": 5.5, "centre_eV": -3.95, "lower_mark_eV": -5.5, "upper_mark_eV": -2.3}, "F 2p": {"electrons_per_atom": 5.7, "centre_eV": -5.69, "lower_mark_eV": -6.5, "upper_mark_eV": -4.0}}, "shares_within_0.3_eV_of_the_valence_band_top_percent": {"Cr 3d": 77, "Cl 3p": 13, "F 2p": 2, "the rest": 7}, "shares_within_0.3_eV_of_the_conduction_band_bottom_percent": {"Cr 3d": 72, "Cl 3p": 19, "F 2p": 2, "the rest": 6}, "shares_of_the_highest_filled_state_percent": {"Cr 3d": 75, "Cl 3p": 19, "the rest": 7}, "shares_of_the_lowest_empty_state_percent": {"Cr 3d": 71, "Cl 3p": 22, "the rest": 7}}, "ground_state": {"method": "r²SCAN+U+rVV10", "program": "our DFT code", "energy_above_hull_meV_per_atom": 54, "magnetic_order": "antiferromagnetic", "kind_of_order_is_decided_in_this_method": false}, "notes_on_the_results": {"notes": ["The remaining notes are on the crystal's structure and ground state.", "The lowest calculated mixture of competing phases rests on the fitted energy of Cr, with which that metal's compounds are usually off by 0.1 eV for each of its atoms, and seldom by over 0.3. Alloys and other metal-rich compounds of Cr are left out in r²SCAN+U+rVV10, and one of them might lower the mixture.", "In its magnetic order, a distortion shifts atoms by up to 0.02 Å, which is averaged out in the structure that is given.", "The electrons with a U may settle in several states, and this is the lowest that a search found in this cell."]}, "run_times": {"this_property": ["Our DFT code, r²SCAN+U+rVV10 single point with density of states (36 atoms, 4×4×4 k-mesh, 9×9×9 k-mesh for the density of states, spin-polarised): 11 min on 16 vCPUs (AMD EPYC)."]}}